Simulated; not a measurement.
{"series": "added I (1/2 for each (1×1) cell), on bare fcc (100) faces of the class: metal", "what_changes": "the material, and with it the slab's cell and thickness", "about": "These values are gathered from the members' own records, and the series may have further members that aren't given here. A pair of members is compared in the methods that have both. The methods disagree on it if two put it in opposite orders, each by more than any stated margin, and it's otherwise too close to tell if one is within that margin. Signs are counted likewise. A percentage is null where the mean size is within the margin. Agreement between methods doesn't show that they're right.", "quantities": [{"quantity": "the mean energy of 1/2 I₂(g) → I(surface), in eV", "methods_and_checks": [{"for": ["bare Ag(100), at 6.0 per nm²", "bare Al(100), at 6.3 per nm²", "bare Au(100), at 5.9 per nm²", "bare Cu(100), at 7.9 per nm²", "bare Ir(100), at 6.8 per nm²", "bare Rh(100), at 7.0 per nm²"], "about": "r²SCAN+rVV10, on the lowest structures that a search on learned potentials and DFT's relaxations found. A mean or a change counts from the starting surface. RPBE and rev-vdW-DF2 are single points on the r²SCAN+rVV10 structures and lattice, and of those only rev-vdW-DF2 has dispersion. The cell keeps the untreated lattice, so a modified layer can be strained. Energies have no zero-point, thermal or spin–orbit terms, and none is a barrier. Against measurements, r²SCAN+rVV10 overbound atoms on metals by a mean 12% of their bonds (28% for halogens), where RPBE erred by 5%, and its shifts of levels were off by 38%. Both missed our marks."}, {"for": ["bare Ni(100), at 8.3 per nm²"], "about": "r²SCAN+rVV10, on the lowest structures that a search on learned potentials and DFT's relaxations found. A mean or a change counts from the starting surface. The cell keeps the untreated lattice, so a modified layer can be strained. Energies have no zero-point, thermal or spin–orbit terms, and none is a barrier. Against measurements, r²SCAN+rVV10 overbound atoms on metals by a mean 12% of their bonds (28% for halogens), where RPBE erred by 5%, and its shifts of levels were off by 38%. Both missed our marks."}], "members": [{"member": "bare Ag(100), at 6.0 per nm²", "note": "The added atoms lie on the surface, and break none of its back bonds.", "r²SCAN+rVV10": -1.83, "RPBE": -0.91, "rev-vdW-DF2": -1.52}, {"member": "bare Al(100), at 6.3 per nm²", "note": "Back bonds broken in the cell: 28. Added atoms that lie beneath a neighbour: 0. Atoms other than H, N, O, S and halogens that lie over 1.2 Å from the starting places that they best match: 4 Al (up to 4.6 Å; 4 lifted by over 1.5 Å, and at most 1.6). New bonds among the surface's own atoms: 14 Al–Al.", "r²SCAN+rVV10": -1.59, "RPBE": -1.08, "rev-vdW-DF2": -1.49}, {"member": "bare Au(100), at 5.9 per nm²", "note": "The added atoms lie on the surface, and break none of its back bonds.", "r²SCAN+rVV10": -1.45, "RPBE": -0.56, "rev-vdW-DF2": -1.21}, {"member": "bare Cu(100), at 7.9 per nm²", "note": "Back bonds broken in the cell: 14. Added atoms that lie beneath a neighbour: 0. Atoms other than H, N, O, S and halogens that lie over 1.2 Å from the starting places that they best match: 2 Cu (up to 5.5 Å; 2 lifted by over 1.5 Å, and at most 1.9). New bonds among the surface's own atoms: 8 Cu–Cu.", "r²SCAN+rVV10": -1.72, "RPBE": -0.85, "rev-vdW-DF2": -1.44}, {"member": "bare Ir(100), at 6.8 per nm²", "note": "The added atoms lie on the surface, and break none of its back bonds.", "r²SCAN+rVV10": -2.14, "RPBE": -1.19, "rev-vdW-DF2": -1.88}, {"member": "bare Ni(100), at 8.3 per nm²", "note": "Back bonds broken in the cell: 8. Added atoms that lie beneath a neighbour: 0. Atoms other than H, N, O, S and halogens that lie over 1.2 Å from the starting places that they best match: 1 Ni (up to 5.4 Å; 1 lifted by over 1.5 Å, and at most 2.1). New bonds among the surface's own atoms: 4 Ni–Ni. Its own record lists a doubt.", "r²SCAN+rVV10": -1.96, "RPBE": -1.02, "rev-vdW-DF2": -1.65}, {"member": "bare Rh(100), at 7.0 per nm²", "note": "The added atoms lie on the surface, and break none of its back bonds. Its own record lists a doubt.", "r²SCAN+rVV10": -2.4, "RPBE": -1.34, "rev-vdW-DF2": -2.08}], "agreement": {"margin": 0.03, "RPBE against r²SCAN+rVV10": {"on_each_member's_sign": {"agree": 7, "disagree": 0}, "on_each_pair's_order": {"agree": 18, "disagree": 3}, "mean_difference": 0.877, "mean_absolute_difference_as_percent_of_the_mean_size": 46.9, "mean_absolute_difference_in_changes_between_members_as_percent_of_their_mean_size": 44.4}, "rev-vdW-DF2 against r²SCAN+rVV10": {"on_each_member's_sign": {"agree": 7, "disagree": 0}, "on_each_pair's_order": {"agree": 19, "disagree": 1, "too_close_to_tell": 1}, "mean_difference": 0.26, "mean_absolute_difference_as_percent_of_the_mean_size": 13.9, "mean_absolute_difference_in_changes_between_members_as_percent_of_their_mean_size": 20.3}}}, {"quantity": "the change of the work function, in eV", "methods_and_checks": [{"for": ["bare Ag(100), at 6.0 per nm²", "bare Au(100), at 5.9 per nm²", "bare Ir(100), at 6.8 per nm²", "bare Rh(100), at 7.0 per nm²"], "about": "r²SCAN+rVV10, on the lowest structures that a search on learned potentials and DFT's relaxations found. A mean or a change counts from the starting surface. RPBE and rev-vdW-DF2 are single points on the r²SCAN+rVV10 structures and lattice, and of those only rev-vdW-DF2 has dispersion. The cell keeps the untreated lattice, so a modified layer can be strained. Energies have no zero-point, thermal or spin–orbit terms, and none is a barrier. Against measurements, r²SCAN+rVV10 overbound atoms on metals by a mean 12% of their bonds (28% for halogens), where RPBE erred by 5%, and its shifts of levels were off by 38%. Both missed our marks."}, {"for": ["bare Al(100), at 6.3 per nm²", "bare Cu(100), at 7.9 per nm²"], "about": "r²SCAN+rVV10, on the lowest structures that a search on learned potentials and DFT's relaxations found. A mean or a change counts from the starting surface. RPBE and rev-vdW-DF2 are single points on the r²SCAN+rVV10 structures and lattice, and of those only rev-vdW-DF2 has dispersion. The cell keeps the untreated lattice, so a modified layer can be strained. Energies have no zero-point, thermal or spin–orbit terms, and none is a barrier. Against measurements, r²SCAN+rVV10 overbound atoms on metals by a mean 12% of their bonds (28% for halogens), where RPBE erred by 5%, and its shifts of levels were off by 38%. Both missed our marks. A rebuilt layer's shift of levels depends on the structure that its search ended in, which all the methods share. In 76 such layers a second search moved it by a mean 22% (0.24 eV) in r²SCAN+rVV10, and by up to 2 eV, with a change of sign. It moved 78 plain overlayers' shifts by a mean 4%, and seven of those by 0.05 to 0.5 eV."}, {"for": ["bare Ni(100), at 8.3 per nm²"], "about": "r²SCAN+rVV10, on the lowest structures that a search on learned potentials and DFT's relaxations found. A mean or a change counts from the starting surface. The cell keeps the untreated lattice, so a modified layer can be strained. Energies have no zero-point, thermal or spin–orbit terms, and none is a barrier. Against measurements, r²SCAN+rVV10 overbound atoms on metals by a mean 12% of their bonds (28% for halogens), where RPBE erred by 5%, and its shifts of levels were off by 38%. Both missed our marks. A rebuilt layer's shift of levels depends on the structure that its search ended in, which all the methods share. In 76 such layers a second search moved it by a mean 22% (0.24 eV) in r²SCAN+rVV10, and by up to 2 eV, with a change of sign. It moved 78 plain overlayers' shifts by a mean 4%, and seven of those by 0.05 to 0.5 eV."}], "members": [{"member": "bare Ag(100), at 6.0 per nm²", "r²SCAN+rVV10": 0.85, "RPBE": 0.81, "rev-vdW-DF2": 0.64}, {"member": "bare Al(100), at 6.3 per nm²", "r²SCAN+rVV10": 0.81, "RPBE": 0.77, "rev-vdW-DF2": 0.8}, {"member": "bare Au(100), at 5.9 per nm²", "r²SCAN+rVV10": 0.21, "RPBE": 0.19, "rev-vdW-DF2": 0.02}, {"member": "bare Cu(100), at 7.9 per nm²", "r²SCAN+rVV10": 0.48, "RPBE": 0.45, "rev-vdW-DF2": 0.34}, {"member": "bare Ir(100), at 6.8 per nm²", "r²SCAN+rVV10": -1.13, "RPBE": -1.08, "rev-vdW-DF2": -1.18}, {"member": "bare Ni(100), at 8.3 per nm²", "note": "Its own record lists a doubt.", "r²SCAN+rVV10": 0.21, "RPBE": 0.21, "rev-vdW-DF2": 0.07}, {"member": "bare Rh(100), at 7.0 per nm²", "note": "Its own record lists a doubt.", "r²SCAN+rVV10": -1.37, "RPBE": -1.32, "rev-vdW-DF2": -1.45}], "agreement": {"margin": 0.03, "RPBE against r²SCAN+rVV10": {"on_each_member's_sign": {"agree": 7, "disagree": 0}, "on_each_pair's_order": {"agree": 20, "disagree": 0, "too_close_to_tell": 1}, "mean_difference": -0.00429, "mean_absolute_difference_as_percent_of_the_mean_size": 4.5, "mean_absolute_difference_in_changes_between_members_as_percent_of_their_mean_size": 4.4}, "rev-vdW-DF2 against r²SCAN+rVV10": {"on_each_member's_sign": {"agree": 6, "disagree": 0, "too_close_to_tell": 1}, "on_each_pair's_order": {"agree": 19, "disagree": 1, "too_close_to_tell": 1}, "mean_difference": -0.117, "mean_absolute_difference_as_percent_of_the_mean_size": 16.2, "mean_absolute_difference_in_changes_between_members_as_percent_of_their_mean_size": 8.7}}}]}